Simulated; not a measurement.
{"formula": "Cs3LiSc2Cl9", "space_group": "P-3m1", "property": "band gap", "method": {"name": "HSE06, without phonons or spin–orbit coupling", "program": "dft", "known_error": "In our tests HSE06 and r²SCAN disagreed on which magnets are half-metals, as on Co₂MnSi and Co₂FeSi, and we have no test of one spin's gap against measurement."}, "notes": ["HSE06 exaggerates a metal's splitting of the spins, and can make a half-metal of one that really has no such gap, or no moments.", "The calculation keeps the crystal's symmetry, so it could miss a gap that needs orbitals or charges to order, or atoms to pair.", "The remaining notes are on the crystal's structure and ground state.", "Without a U, r²SCAN+rVV10 can turn an insulating oxide or halide with moments into a metal.", "r²SCAN+rVV10 can give a metal moments that are too large, or that the real one lacks, and can choose the wrong order."], "caution": "The crystal's structure or ground state is in some doubt; see the notes after the results.", "structure": {"cell": {"a": 7.238, "c": 8.814}, "sites": [["Cs", "1a", 0, 0, 0], ["Cs", "2d", "1/3", "2/3", 0.3413], ["Li", "1b", 0, 0, 0.5], ["Sc", "2d", "1/3", "2/3", 0.8278], ["Cl", "3e", 0.5, 0, 0], ["Cl", "6i", 0.1675, 0.8325, 0.6716]], "relaxed_in": "r²SCAN+rVV10", "starting_structure": "a calculated one from the Alexandria database"}, "values": {"band_gap_eV": 0.0, "gap_of_one_spin_eV": 5.7, "sizes_of_the_largest_moments_within_atomic_spheres_μB": {"Sc": 0.33}}, "ground_state": {"method": "r²SCAN+rVV10", "program": "dft", "energy_above_hull_meV_per_atom": 16, "band_gap_eV": 0.0, "magnetic_order": "ferromagnetic", "kind_of_order_is_decided_in_this_method": false}, "notes_on_the_results": {"notes": ["The valence and conduction bands overlap, by at least 0.04 eV.", "It is a half-metal in HSE06: the minority spin has a gap of 5.70 eV, with the Fermi level about 4.9 eV above the gap's lower edge.", "In r²SCAN+rVV10 it is a half-metal too.", "The remaining notes are on the crystal's structure and ground state.", "The magnetic order is undecided, since the lowest states are too close to rank with confidence.", "The Sc ions lie on a symmetry axis and, by a rough count from the net moment, may have their d level partly filled, and no run started from a Jahn–Teller distortion that alternates from ion to ion. So r²SCAN+rVV10 could have missed a gap that needs such a distortion, or an order of the orbitals or charges."]}, "run_times": {"this_property": ["HSE06 single point with band energies (15 atoms, 36 k-points, bands at 5 k-points, spin-polarised): 94 s on 16 vCPUs (Intel Xeon)."]}}